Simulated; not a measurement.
{"formula": "Rb2Pu(PO4)2", "space_group": "P-3", "property": "refractive index and optical absorption", "method": {"name": "r²SCAN by independent particles, moved to HSE06's gap, without excitons, local fields, phonons or spin–orbit coupling", "program": "dft", "known_error": "We have no test on magnets, and in our tests on 54 other crystals with direct gaps over 1.2 eV, it missed the refractive index measured below the gap by 3% on average."}, "notes": ["Spin–orbit coupling, which is left out, splits a partly filled f shell, and may change the gap and this spectrum markedly.", "The onsets share the error of HSE06's gap. We have no test on such magnets, and in our tests on four magnetic dioxides of actinides HSE06 missed the measured gap by 0.3 eV on average.", "The remaining notes are on the crystal's structure and ground state.", "A partly filled 5f shell has several states in r²SCAN, and a calculation can end in one that is up to 0.1 eV per atom above the lowest, with another gap and another ranking of the magnetic orders.", "r²SCAN puts the filled 5f levels of plutonium too high and the empty ones too low, so the real gap may be much wider than r²SCAN's, as it was by 1.5 to 2 eV in our tests of three dioxides.", "r²SCAN can choose the wrong magnetic order, or give one to a crystal that really has none."], "caution": "Some of these results are doubtful; see the notes after them.", "structure": {"cell": {"a": 5.267, "c": 9.676}, "sites": [["Rb", "2d", "1/3", "2/3", 0.3565], ["Pu", "1a", 0, 0, 0], ["P", "2d", "1/3", "2/3", 0.8043], ["O", "2d", "1/3", "2/3", 0.6478], ["O", "6g", 0.0807, 0.3722, 0.8606]], "relaxed_in": "r²SCAN", "starting_structure": "a guess, made by putting other elements into another crystal's structure, and relaxing or resizing it with learned potentials"}, "values": {"refractive_index_at_long_wavelengths": 1.62, "electronic_permittivity": 2.62, "refractive_index_at_589_nm": 1.64, "refractive_index_at_589_nm_by_polarisation": {"across c": 1.64, "along c": 1.65}, "birefringence_at_long_wavelengths": 0.012, "birefringence_at_589_nm": 0.012, "abbe_number": 33, "onset_of_direct_absorption_at_1_per_μm_eV": 3.61, "onset_above_band_gap_eV": 0.32, "onset_of_direct_absorption_at_10_per_μm_eV": 4.29, "direct_absorption_at_589_nm_per_μm": 0, "efficiency_of_an_ideal_solar_cell_0.5_μm_thick_by_direct_absorption_percent": 0.8}, "ground_state": {"method": "r²SCAN", "program": "dft", "energy_above_hull_meV_per_atom": 0, "magnetic_order": "ferromagnetic", "kind_of_order_is_decided_in_this_method": false}, "notes_on_the_results": {"notes": ["Every transition is moved up by 1.90 eV, which makes the least direct gap 3.32 eV, as in HSE06. The band gap in HSE06 is 3.29 eV, and without phonons nothing is absorbed between the two.", "The transition across r²SCAN's least direct gap, at M, is forbidden or nearly so: its Kane energy 2|p|²/m is under 0.01 eV. No transition at that point up to 3.0 eV higher has a mean Kane energy of 1 eV.", "Some polarisation reaches 1 per μm at 3.37 eV, but from 3.40 to 3.60 eV none does, and only at 4.09 eV do they all. By axis, it is first reached at 3.37 eV across c and 4.09 eV along c. In between, the strongest absorption falls back to 0.15 per μm, at 3.72 eV.", "Up to 10 eV, the mean ε₂, smoothed by 0.1 eV, has 6 peaks, of which the lowest in energy and the most prominent are 0.71 at 4.6 eV, 1.1 at 5.4 eV, 1.2 at 6.4 eV and 1.6 at 8.5 eV.", "The shift exceeds the gap that it corrects, so the strength of the absorption near the edge is uncertain. Where that absorption is strong, the index is uncertain too, even at long wavelengths. In a magnet one shift for all transitions is crude, and those within an ion's own shell, which colour many such crystals, are missing. With Pu, spin–orbit coupling could lower the edge by anything from almost nothing to about 1.2 eV, and no value from this spectrum is corrected for that. If p, d or f levels of Pu form a band edge, spin–orbit coupling mixes them, which can brighten a weak or forbidden transition, though not one that parity forbids, and can shrink the spread between polarisations. r²SCAN misplaces the f levels of Pu, so the transitions from or to them are unreliable.", "A weaker band lies below the main absorption, and the onset at 1 per μm may be either's.", "The remaining notes are on the crystal's structure and ground state.", "The ground state's moments on plutonium are the spins alone, without the orbital moments that spin–orbit coupling brings. The real moments on plutonium, and their order, may be quite different, or they may vanish.", "The magnetic order is undecided, since the lowest states are too close to rank with confidence."]}, "run_times": {"this_property": ["HSE06 single point with band energies, 2 runs (13 atoms, 36 k-points, bands at 4 k-points, spin-polarised): 3.3 to 3.6 min each on 16 vCPUs (Intel Xeon).", "PBEsol+U single point, 2 runs (13 atoms, 12 k-points, spin-polarised): 6 to 8 s each on 4 vCPUs (AMD EPYC).", "PBEsol+U search for the lowest filling of the orbitals (13 atoms, 12 k-points, spin-polarised, light settings): 1.7 min on 4 vCPUs (AMD EPYC).", "r²SCAN single point with independent-particle optics, 2 runs (13 atoms, 196 k-points, spin-polarised): 30 s (1 k-point for the optics, 31 empty bands) and 2.6 min (59 empty bands, k·p interpolation between the k-points) on 16 vCPUs.", "Together these used 2.8 vCPU-hours."]}}